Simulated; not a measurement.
{"subject": "Segregation of Na to the coincidence interface of Cu(111) with bcc Ta(110)", "series": ["Guests at the coincidence interface of Cu(111) with bcc Ta(110), in which the guest changes", "Na at the interfaces of Cu (fcc), in which the other material or the faces that meet changes"], "method": "Plane-wave PAW r²SCAN, at a cutoff of 450 eV, with no spin–orbit coupling, zero-point energy or entropy. The periodic cell has 138 sites and one guest for every 0.78 nm² of the interface, 8.8 Å from its images. Its size is fixed, and its second interface, whose atoms are held, is 14.7 Å away across the Cu. The learned potential PET-MAD proposed forms at the interface from 43 starts. r²SCAN relaxed 8 of those forms, mostly the likeliest to be lowest. The perfect crystal, in a cell of 108 sites, was searched likewise. The starts had the guest both on sites and in holes, and an atom that it replaces goes to the perfect crystal. A guest beside a vacancy wasn't tried, and a large one may lie lower there. Nor was it tried on the sites of the Ta or inside that, where it may lie lower. Relaxations ran to 0.015 eV/Å, looser than the program's default, on 5 k-points with a Gaussian smearing of 0.25 eV. Each energy is a single point on 31 k-points, at a smearing of 0.15 eV, with a search for lower electronic states, extrapolated to no smearing. In those the program solves a few k-points and interpolates to the rest, which isn't its default, and the search's trials take a coarser mesh. The other cells' meshes are about as dense. The other methods are such single points on r²SCAN's lowest structures, scaled to their own volume of Cu: PBEsol (360 eV, lengths × 0.9964) and RPBE (360 eV, lengths × 1.0269). Neighbours are an element's atoms up to 1.25 times as far as its nearest. A segregation energy is a form's energy less that of the guest's lowest form in the perfect crystal, so a negative one means that the interface binds it. Whether the guest would dissolve or precipitate isn't tested.", "known_errors": "In our tests on 6 cases at interfaces, twice the area moved the lowest segregation energy by 0.04 eV on average (8% of the mean size, and at most 0.11 eV), and the change in the work of separation by 0.07 eV on average (8% of the mean size, and at most 0.18 eV). Harder searches on other potentials found a form over 0.05 eV lower, in the bulk or at the interface, in none of 20 random cases, and on the faces in 4 of 20. None of those tests had a compound wire or SiO2. ", "lab_check": "Too few measurements could be compared to pass or fail our segregation energies at interfaces. Against the only one, a loosely measured enthalpy at Al's interface with Al₂O₃, r²SCAN bound the guest too weakly, by 57% of the measured size.", "clean_interface": {"method": "r²SCAN", "surface_cells_of_wire_and_partner": [14, 10], "angle_between_their_shortest_lattice_vectors_deg": 10.2, "wire_strain_percent": 0, "partner_principal_strains_percent": [3.1, -2.7], "wire_thickness_A": 14.7, "partner_thickness_A": 9.2, "wire_atoms_in_a_full_layer": 14, "wire_atoms_added_at_the_interface": 0, "wires_outer_layers": [{"atoms": 14, "spacing_from_the_partners_first_layer_A": 2.31}], "pairs_across_the_interface": {"Cu-Ta": {"shortest_A": 2.53, "within_3.62_A": {"pairs_per_nm2": 58.1, "mean_A": 2.99}}}, "work_of_separation_J_m2": 3.49, "work_of_parting_one_layer_within_the_wire_J_m2": 3.08, "found_by": "learned potentials' searches over translations and the number of the wire's atoms, with the lowest forms relaxed in r²SCAN. The orientation and termination were chosen, and the interface was kept sharp."}, "in_the_perfect_crystal": [{"form": "in place of Cu", "r²SCAN": {"site_without_the_guest": {"neighbours": "12 Cu at a mean 2.53 Å", "Voronoi_volume_A3": 11.4}, "guest_to_neighbours_A": {"Cu": [2.61, 2.61, 2.61, 2.61, 2.61, 2.61, 2.61, 2.61, 2.61, 2.61, 2.61, 2.61]}, "guest_Voronoi_volume_A3": 12.5, "largest_move_of_the_host_A": 0.08, "guest_Bader_charge_e": 0.74}}], "at_the_interface": [{"form": "in place of Cu, 3.1 Å from the plane", "such_places_per_nm2": 1.29, "r²SCAN": {"site_without_the_guest": {"neighbours": "12 Cu at a mean 2.56 Å", "Voronoi_volume_A3": 11.8}, "guest_to_neighbours_A": {"Cu": [2.58, 2.59, 2.6, 2.61, 2.63, 2.63, 2.63, 2.7, 2.71, 2.73, 2.73, 2.78]}, "guest_Voronoi_volume_A3": 13.3, "largest_move_of_the_host_A": 0.2, "guest_Bader_charge_e": 0.74, "segregation_energy_eV": -0.23}}, {"form": "in place of Cu, 3.2 Å from the plane", "such_places_per_nm2": 1.29, "r²SCAN": {"site_without_the_guest": {"neighbours": "12 Cu at a mean 2.56 Å", "Voronoi_volume_A3": 11.8}, "guest_to_neighbours_A": {"Cu": [2.59, 2.6, 2.6, 2.61, 2.62, 2.62, 2.64, 2.67, 2.7, 2.74, 2.74, 2.77]}, "guest_Voronoi_volume_A3": 13.2, "largest_move_of_the_host_A": 0.25, "guest_Bader_charge_e": 0.74, "segregation_energy_eV": -0.22}}, {"form": "in place of Cu, 3.2 Å from the plane", "such_places_per_nm2": 1.29, "r²SCAN": {"site_without_the_guest": {"neighbours": "12 Cu at a mean 2.55 Å", "Voronoi_volume_A3": 11.6}, "guest_to_neighbours_A": {"Cu": [2.58, 2.59, 2.59, 2.6, 2.61, 2.62, 2.64, 2.65, 2.65, 2.7, 2.7, 2.77]}, "guest_Voronoi_volume_A3": 13.0, "largest_move_of_the_host_A": 0.27, "guest_Bader_charge_e": 0.74, "segregation_energy_eV": -0.13}}, {"form": "in place of Cu, 3.2 Å from the plane", "such_places_per_nm2": 1.29, "r²SCAN": {"site_without_the_guest": {"neighbours": "12 Cu at a mean 2.54 Å", "Voronoi_volume_A3": 11.6}, "guest_to_neighbours_A": {"Cu": [2.57, 2.58, 2.58, 2.6, 2.62, 2.63, 2.63, 2.66, 2.7, 2.72, 2.73, 2.74]}, "guest_Voronoi_volume_A3": 13.1, "largest_move_of_the_host_A": 0.31, "guest_Bader_charge_e": 0.74, "segregation_energy_eV": -0.13}}, {"form": "in place of Cu, 3.2 Å from the plane", "such_places_per_nm2": 1.29, "r²SCAN": {"site_without_the_guest": {"neighbours": "12 Cu at a mean 2.54 Å", "Voronoi_volume_A3": 11.6}, "guest_to_neighbours_A": {"Cu": [2.58, 2.58, 2.6, 2.6, 2.62, 2.62, 2.64, 2.64, 2.65, 2.66, 2.72, 2.74]}, "guest_Voronoi_volume_A3": 12.9, "largest_move_of_the_host_A": 0.16, "guest_Bader_charge_e": 0.74, "segregation_energy_eV": -0.1}}, {"form": "in place of Cu, 3.2 Å from the plane", "such_places_per_nm2": 1.29, "r²SCAN": {"site_without_the_guest": {"neighbours": "12 Cu at a mean 2.54 Å", "Voronoi_volume_A3": 11.6}, "guest_to_neighbours_A": {"Cu": [2.59, 2.59, 2.59, 2.6, 2.61, 2.62, 2.63, 2.65, 2.66, 2.67, 2.69, 2.69]}, "guest_Voronoi_volume_A3": 12.9, "largest_move_of_the_host_A": 0.16, "guest_Bader_charge_e": 0.74, "segregation_energy_eV": -0.07}}, {"form": "in place of Cu, 3.4 Å from the plane (the tightest site)", "such_places_per_nm2": 1.29, "r²SCAN": {"site_without_the_guest": {"neighbours": "12 Cu at a mean 2.52 Å", "Voronoi_volume_A3": 11.2}, "guest_to_neighbours_A": {"Cu": [2.54, 2.56, 2.56, 2.57, 2.58, 2.59, 2.6, 2.6, 2.61, 2.62, 2.63, 2.67]}, "guest_Voronoi_volume_A3": 12.3, "largest_move_of_the_host_A": 0.15, "guest_Bader_charge_e": 0.74, "segregation_energy_eV": 0.1}}, {"form": "in place of Cu, 1.0 Å from the plane (the roomiest site)", "such_places_per_nm2": 1.29, "r²SCAN": {"site_without_the_guest": {"neighbours": "9 Cu at a mean 2.60 Å and 4 Ta at a mean 2.98 Å", "Voronoi_volume_A3": 13.2}, "guest_to_neighbours_A": {"Cu": [2.53, 2.55, 2.6, 2.64, 2.65, 2.65, 2.67, 2.72, 2.76], "Ta": [2.79, 3.28, 3.31, 3.33]}, "guest_Voronoi_volume_A3": 14.4, "largest_move_of_the_host_A": 0.21, "guest_Bader_charge_e": 0.73, "segregation_energy_eV": 0.21}}], "lowest_form": {"segregation_energy_eV": {"r²SCAN": -0.23, "PBEsol": -0.25, "RPBE": -0.33}, "agreement": "The methods agree on the sign. In r²SCAN, PBEsol and RPBE the interface binds the guest. They span 0.10 eV, or 30% of the largest."}, "cohesion": {"method": "The cell is parted between its two materials by 13 Å of vacuum, with a dipole correction, and relaxed. The change in the work of separation is the guest's energy on the faces less that in its lowest form at the interface (Rice and Wang's measure), so a positive one strengthens it and a negative one embrittles it. This is ideal brittle parting, with no plasticity, and it matters only as far as the guest gathers there. r²SCAN relaxed 5 of the potential's forms on the faces. The two materials stay joined at the cell's second interface.", "lab_check": "This sort missed its lab check, of the sign of a guest's effect on adhesion. With the guest in the lowest form that counted on either face, r²SCAN (in some cases r²SCAN+rVV10) had the right sign in 12 of 13 cases where it lowers a measured adhesion, and in 6 of 11 where it raises one (3 of 11 before we found values on oxides' faces unsound, and stopped counting them). With the guest kept on the wire's face those were 9 of 13 and 9 of 11. Most of the measurements are loose, and a bare face can be far more reactive than a real one.", "doubts": ["Some of these results are doubtful; see the notes after them."], "with_the_guest_on_the_face_of_the_wire": {"form": "added, 2.4 Å beyond the outermost plane of the face of Cu", "r²SCAN": {"guest_to_neighbours_A": {"Cu": [2.85, 2.87, 2.87]}, "largest_move_of_the_host_A": 0.06, "guest_Bader_charge_e": 0.83, "change_in_work_function_eV": -1.78, "segregation_energy_eV": -2.61}, "change_in_work_of_separation_eV_per_guest": {"r²SCAN": -2.38, "PBEsol": -2.46, "RPBE": -1.83}, "at_this_coverage": {"r²SCAN": {"J_m2": -0.49, "percent_of_the_clean_work": -14.1}}, "agreement": "The methods agree on the sign. In r²SCAN, PBEsol and RPBE it lowers the work of this parting, which isn't the easiest. They span 0.63 eV, or 26% of the largest."}, "with_the_guest_on_the_face_of_the_other_material": {"form": "added, 2.8 Å beyond the outermost plane of the face of Ta", "r²SCAN": {"guest_to_neighbours_A": {"Ta": [3.32, 3.33, 3.6, 3.63]}, "largest_move_of_the_host_A": 0.04, "guest_Bader_charge_e": 0.8, "change_in_work_function_eV": -1.62, "segregation_energy_eV": -2.7}, "change_in_work_of_separation_eV_per_guest": {"r²SCAN": -2.47, "PBEsol": -2.47}, "at_this_coverage": {"r²SCAN": {"J_m2": -0.51, "percent_of_the_clean_work": -14.6}}}, "notes_on_the_results": {"doubts": ["The clean Cu parts more easily within itself, so this isn't where the joint would break, and its own atoms may also gain by staying on the other face."]}}, "structure": {"about": "The lowest form at the interface, relaxed in r²SCAN, in Å, from the guest outwards. The interface is normal to z.", "cell": [[7.585, 4.379, 0.0], [-2.528, 8.758, 0.0], [0.913, 1.747, 23.986]], "atoms": "Na 0.00 0.00 0.00; Cu -1.31 -2.22 -0.16; Cu 1.33 -2.20 -0.30; Cu 1.29 2.25 -0.19; Cu -0.22 1.45 2.15; Cu -2.62 0.03 -0.22; Cu -1.31 2.25 -0.33; Cu 2.63 0.03 -0.18; Cu -1.47 -0.84 2.10; Cu 1.57 -0.66 2.10; Cu -0.02 -1.45 -2.31; Cu 1.27 0.77 -2.30; Cu -1.29 0.77 -2.34; Cu 0.19 -2.74 1.88; Cu -2.61 1.56 1.74; Cu 2.57 1.55 1.93; Cu -2.53 -1.42 -2.26; Cu 2.52 -1.40 -2.33; Cu 0.02 2.93 -2.36; Cu 1.12 3.58 1.92; Cu -1.28 3.73 1.59; Cu 2.63 -2.97 1.62; Cu 0.00 -4.28 -0.34; Ta 0.11 -0.83 4.23; Cu -3.79 -2.15 -0.18; Cu -3.89 -0.64 1.88; Cu -2.54 -3.02 1.93; Cu 0.03 4.37 -0.38; Cu 3.83 -2.16 -0.36; Cu 3.96 -0.83 1.79; Cu -3.81 2.26 -0.31; Cu -1.28 -3.60 -2.34; Cu 3.78 0.78 -2.30; Cu 1.28 -3.61 -2.39; Cu 2.53 2.96 -2.29; Cu -3.80 0.78 -2.33; Cu -2.53 2.98 -2.38; Cu 1.24 -0.69 -4.36; Cu -1.29 -0.69 -4.36; Cu -0.01 1.50 -4.40; Ta 1.21 1.79 4.24; Ta -2.13 0.90 4.19; Cu -2.50 -4.36 -0.28; Cu 2.49 4.42 -0.25; Cu 2.51 1.51 -4.36; Cu -0.01 -2.88 -4.40; Cu -2.53 1.53 -4.42; Ta 3.43 0.07 4.18; Ta 2.39 -2.56 4.12; Cu -1.14 -5.00 1.81; Ta -0.90 -3.46 4.16; Ta -1.09 3.53 4.11; Ta -3.16 -1.71 4.21; Cu -2.55 -2.87 -4.36; Cu 1.28 5.15 -2.39; Cu -3.81 -0.67 -4.36; Cu 3.78 -0.67 -4.39; Cu 2.54 -2.86 -4.42; Cu 1.27 3.70 -4.42; Cu -1.25 3.71 -4.43; Cu -0.03 0.05 -6.43; Ta 2.17 4.43 4.17; Cu 2.52 5.82 1.82; Ta -4.41 2.68 4.13; Ta -0.48 1.35 6.50; Cu -2.52 -5.78 -2.38; Ta 1.78 -0.41 6.49; Ta -1.50 -1.28 6.51; Cu -1.26 -5.05 -4.43; Cu 2.49 0.05 -6.40; Cu -1.29 -2.14 -6.40; Cu -5.04 1.52 -4.44; Cu 1.26 -2.14 -6.43; Cu -2.55 0.08 -6.42; Cu 1.25 2.26 -6.47; Cu -1.27 2.27 -6.49; Ta 0.77 -3.04 6.43; Ta 2.80 2.23 6.51; Ta -3.78 0.47 6.47; Ta 0.52 3.98 6.44; Ta -2.76 3.09 6.42; Cu -3.83 -2.12 -6.39; Cu 0.01 -4.32 -6.50; Cu 3.80 -2.13 -6.48; Cu -3.78 2.27 -6.53; Cu 0.01 4.45 -6.50; Ta 4.06 -2.15 6.43; Ta -2.51 -3.90 6.46; Cu -2.54 -4.33 -6.43; Cu 2.53 4.46 -6.50; Cu -0.01 -1.44 -8.43; Cu 1.26 0.78 -8.47; Cu -1.28 0.83 -8.48; Ta 0.14 -0.84 8.81; Cu -2.57 -1.36 -8.39; Cu 2.50 -1.41 -8.48; Ta 1.15 1.79 8.82; Cu -0.01 2.99 -8.57; Ta -2.13 0.90 8.80; Cu -1.29 -3.62 -8.49; Cu 1.25 -3.58 -8.58; Cu 2.54 3.02 -8.53; Ta 3.43 0.02 8.79; Ta 2.41 -2.60 8.74; Cu -3.79 0.85 -8.61; Ta -0.86 -3.47 8.75; Ta -1.13 3.53 8.74; Cu -2.54 3.02 -8.65; Ta -3.14 -1.73 8.82; Cu -3.85 -3.58 -8.39; Ta 2.17 4.41 8.77; Cu 1.24 5.17 -8.59; Ta -4.40 2.66 8.74; Cu -1.26 -0.72 -10.36; Cu 0.07 1.42 -10.54; Cu 1.16 -0.72 -10.56; Cu -2.57 -5.78 -8.57; Cu 2.55 1.59 -10.57; Cu -2.63 -2.79 -10.35; Cu -0.19 -2.95 -10.66; Cu -2.36 1.63 -10.75; Cu 3.65 -0.54 -10.51; Ta -0.50 1.37 11.12; Ta 1.81 -0.42 11.07; Cu 2.48 -2.74 -10.65; Cu -3.66 -0.56 -10.67; Ta -1.47 -1.31 11.13; Cu 1.29 3.64 -10.66; Cu -1.17 3.82 -10.73; Ta 0.79 -3.05 11.02; Ta 2.79 2.20 11.10; Ta -3.80 0.45 11.06; Ta 0.51 4.00 11.05; Ta -2.78 3.09 11.02; Ta 4.07 -2.16 11.03; Cu -1.47 -5.11 -10.74; Cu -5.16 1.45 -10.73; Ta -2.49 -3.94 11.07"}, "run_times": ["relaxations with the learned potential PET-MAD, which propose the guest's sites, 3 runs (108 to 138 atoms): 103 to 368 s each on 16 vCPUs (AMD EPYC).", "r²SCAN relaxation, 14 runs (108 to 138 atoms): 95 to 987 s each on 8 vCPUs (AMD EPYC, AMD EPYC 9755, Intel Xeon).", "r²SCAN single point, with a search for lower electronic states, in the DFT code, 2 runs (108 atoms): 354 to 890 s each on 16 vCPUs (AMD EPYC, Intel Xeon Platinum 8488C).", "PBEsol stresses of the perfect crystal, for its lattice, in the DFT code (1 atoms): 4 s on 16 vCPUs (AMD EPYC).", "PBEsol single point, with a search for lower electronic states, in the DFT code, 2 runs (108 atoms): 319 to 418 s each on 8 vCPUs (AMD EPYC).", "RPBE stresses of the perfect crystal, for its lattice, in the DFT code (1 atoms): 5 s on 16 vCPUs (AMD EPYC).", "RPBE single point, with a search for lower electronic states, in the DFT code, 2 runs (108 atoms): 466 to 1,382 s each on 8 vCPUs (AMD EPYC, Intel Xeon).", "r²SCAN single point, with a search for lower electronic states, in the DFT code (138 atoms): 59 s on one H200.", "r²SCAN single point, with a search for lower electronic states, in the DFT code, 12 runs (138 to 139 atoms): 59 to 97 s each on one H100.", "PBEsol single point, with a search for lower electronic states, in the DFT code, 6 runs (138 to 139 atoms): 27 to 38 s each on one H100.", "RPBE single point, with a search for lower electronic states, in the DFT code, 5 runs (138 to 139 atoms): 28 to 46 s each on one H100.", "r²SCAN relaxation (138 atoms): 17 s on one H200.", "r²SCAN relaxation, 6 runs (138 to 139 atoms): 14 to 33 s each on one H100.", "RPBE single point, with a search for lower electronic states, in the DFT code (138 atoms): 44 s on one H200."]}